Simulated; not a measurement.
{"what": "Modifying a surface, as before an etch: O replaced by 2 Br, on bare rutile TiO₂(110)", "coverage": "3 exchanges in the cell, which is 2.6 per nm², or 1/2 for each (1×1) cell of the unreconstructed face", "series": "The coverage changes, through 1, 2, 3, 4 and 6 in the cell.", "method": "Plane-wave PAW DFT in our DFT code, with a smooth cutoff centred on 570 eV, a Γ-centred 2×2 mesh, a dipole correction, and Gaussian smearing of 0.02 eV, extrapolated to zero. Slabs and gases were relaxed in r²SCAN+rVV10. RPBE, rev-vdW-DF2 and HSE06 are single points on the r²SCAN+rVV10 structures and lattice, and of those only rev-vdW-DF2 has dispersion. The cell keeps the untreated lattice, so a modified layer can be strained. Energies have no zero-point, thermal or spin–orbit terms, and none is a barrier. Each slab's energy had a search for lower electronic states, spin-polarised ones included (a lighter one in HSE06). Each gas is the lowest of a few shapes, in each functional's own lowest spin, which needn't be the measured ground state.", "starting_surface": "Ti₃₆H₁₂O₇₈, over 114.8 Å². The slab was cut from the bulk crystal, with 3 trilayers, of which the lowest is held. Its back has split water, which stands in for the crystal below. Binding on this face swings with the number of layers. On the bare slab, split water is bound about 0.1 eV (8%) more strongly than the mean for six and seven layers, and NH₃ within 2% of it. The slab's highest filled level lies in its lower half, about 0.3 eV inside the upper half's gap.", "search": "Basin hopping with short anneals, on the learned potentials PET-MAD-XS and PET-MAD-S (1.6), which have no spin, tried 8,235 structures, with the added atoms on the surface, in its bonds and beneath it. From the lowest, 400 more were tried on another learned potential. The lowest structures at a lower coverage (repeated at other sites) and with other added elements were also tried here, first on a learned potential. The surface's own atoms could move, but none was added or lost beyond the exchange, which fixes only the net composition. A structure didn't count if a molecule had come off, if two like added atoms had bonded, if one lay among the held atoms, or if it stood over 6 Å above the starting top. DFT calculated 20 of them and relaxed 13, with PET-MAD-S choosing the optimiser's steps. The lowest in this cell needn't be the real surface's form, nor one that it can reach.", "known_errors": "This surface's values haven't been checked against measurements. On elemental metals, r²SCAN+rVV10 overbound 14 measured adatoms by a mean 12% of their bonds (0.41 eV), and RPBE erred by 5%. Against nine measured enthalpies of reactions among main-group gases, the bare electronic energies were off by a mean 2% (0.16 eV) in r²SCAN+rVV10, 8% in RPBE, 5% in rev-vdW-DF2 and 2% in HSE06. Against four of tungsten's fluorides, which also lack spin–orbit coupling, r²SCAN+rVV10 overbound by a mean 7% (0.9 eV). Removal energies haven't been checked against measurements, and aren't etch rates. They can jump by several eV between coverages, with how well the hole heals. Of about 1,600 whose remaining atoms another calculation also reached, a fifth were over 10% lower with the rest in its lowest known form. RPBE's removal energies can be far below the others'. In one test each on Si, TiN and HfO₂, relaxing the slabs in RPBE at its own volume raised them by 1, 5 and 19% (up to 0.65 eV), which closed under a fifth of that difference. A second search, twice as hard and from another seed, ended over 0.05 eV a cell above or below the first in 3 of 78 plain overlayers, and in 33 of 76 rebuilt layers. Those 33 differed by a median 3% of the mean reaction energy (0.04 eV), and four by over 10%. On the same structures and one k-point, VASP differed from our DFT code by a mean 0.7% in both 173 reaction energies (0.01 eV) and 100 removal energies (0.03 eV). Lower structures can still have been missed. A rebuilt layer's shift of levels depends on the structure that its search ended in, which all the methods share. In 76 such layers a second search moved it by a mean 22% (0.24 eV) in r²SCAN+rVV10, and by up to 2 eV, with a change of sign. It moved 78 plain overlayers' shifts by a mean 4%, and seven of those by 0.05 to 0.5 eV.", "lowest_structure_in_r²SCAN+rVV10": "Back bonds broken in the cell, besides those of the atoms that were exchanged: 1. Added atoms that lie beneath a neighbour: 0.", "reaction_energies_eV (negative is downhill)": [{"reaction": "O(surface) + 2 HBr(g) → 2 Br(surface) + H₂O(g)", "mean_from_the_starting_surface": {"r²SCAN+rVV10": -1.07, "RPBE": -0.12, "rev-vdW-DF2": -0.9, "HSE06": -0.62}, "methods_on_its_sign": "they agree", "mean_from_2_to_3_in_the_cell": {"r²SCAN+rVV10": -0.68, "RPBE": 0.41, "rev-vdW-DF2": -0.54, "HSE06": -0.13}}, {"reaction": "O(surface) + Br₂(g) → 2 Br(surface) + 1/2 O₂(g)", "mean_from_the_starting_surface": {"r²SCAN+rVV10": 0.37, "RPBE": 1.29, "rev-vdW-DF2": 0.64, "HSE06": 0.91}, "methods_on_its_sign": "they agree"}], "taking_off_an_atom": {"about": "The energy to take one atom of the surface into the gas, alone or with ligands from within 5 Å. PET-MAD-S ranked up to 12 unlike atoms that have enough within that reach, mostly with only their own and the nearest others, and DFT relaxed what the easiest of those left behind. That had no further search, so each value is an upper bound on its reaction's energy in this cell. A lone atom was taken from a modified site. Bonds and moves are net changes, since a like atom can drop into the hole. Only these products were tried.", "from_this_surface": [{"leaves_as": "TiBr₄(g)", "its_unpaired_electrons_in_r²SCAN+rVV10": 0, "energy_eV": {"r²SCAN+rVV10": 4.2, "RPBE": 0.25, "rev-vdW-DF2": 3.4, "HSE06": 2.47}, "methods_on_the_sign": "they agree", "bonds_cut": {"Ti–O": 5, "Ti–Br": 5}, "its_ligands": "It had 1 of its 4 ligands, and took 3 from other atoms.", "atoms_tried": 9, "largest_move_of_the_rest_Å": 0.62}]}, "the_modified_layer": {"about": "All in r²SCAN+rVV10, as means over each group. For the surface's own atoms, two numbers are the values before and after the modification. Bonds are judged by distance. A back bond joins two of the starting surface's atoms, other than H and terminal groups, and counts as broken once it's 25% longer or another atom has gone into it. ICOHP (more negative for a stronger covalent bond, and not a bond energy) and the bond order ICOBI come from our DFT code's own, still provisional projection, and compare only between bonds of the same elements. Bader's charges are left out where their basins are in doubt. Löwdin's depend on the projection, and show only trends.", "added_atoms": [{"atoms": "3 Br, bonded to 2 Ti", "height_over_those_Å": 2.06, "Bader_charge_e": -0.53, "Löwdin_charge_e": -0.23, "Br–Ti": {"length_Å": 2.585, "range_Å": [2.48, 2.7], "ICOHP_eV": -2.58, "ICOBI": 0.5}}, {"atoms": "3 Br, bonded to 1 Ti", "height_over_those_Å": 2.36, "Bader_charge_e": -0.45, "Löwdin_charge_e": -0.21, "Br–Ti": {"length_Å": 2.372, "ICOHP_eV": -4.43, "ICOBI": 1.09}}], "lowest_and_highest_added_atom_over_the_starting_top_Å": [0.77, 1.35], "mean_distance_to_the_nearest_like_added_atom_Å": {"Br": 3.62}, "the_surface's_atoms": [{"atoms": "7 Ti, bonded to 1 Br of the added atoms", "rise_Å": 0.07, "Bader_charge_e": [2.33, 2.27], "change_of_Löwdin_charge_e": -0.1, "back_bonds_an_atom": {"before": 5.6, "kept": 4.9, "broken": 0.1, "lost_in_the_exchange": 0.6}, "kept_back_bonds": {"to": "O", "length_Å": [1.973, 1.968], "ICOHP_eV": [-4.12, -4.15], "ICOBI": [0.612, 0.613]}}, {"atoms": "1 Ti, bonded to 2 Br of the added atoms", "rise_Å": -0.3, "Bader_charge_e": [2.34, 2.25], "change_of_Löwdin_charge_e": -0.11, "back_bonds_an_atom": {"before": 6.0, "kept": 4.0, "lost_in_the_exchange": 2.0}, "kept_back_bonds": {"to": "O", "length_Å": [2.059, 1.908], "ICOHP_eV": [-3.21, -4.86], "ICOBI": [0.433, 0.75]}}], "broken_back_bonds_in_the_cell": 1}, "levels_eV": {"about": "The edges are the highest filled and lowest empty levels on the mesh, from the vacuum over the top face. The whole slab's are often states of its untreated back, so the upper half's take only levels with a third or more of their weight above about the starting slab's middle, and can jump by 1 eV or more as a level crosses that share. They are a thin slab's, which may be surface states, and aren't the bulk's ionisation energy or electron affinity.", "edges": {"r²SCAN+rVV10": {"before": {"whole_slab": [-7.53, -5.29], "upper_half": [-7.93, -5.29]}, "after": {"whole_slab": [-7.45, -6.0], "upper_half": [-7.45, -5.86]}}, "HSE06": {"before": {"whole_slab": [-8.27, -4.87], "upper_half": [-8.65, -4.87]}, "after": {"whole_slab": [-7.88, -5.62], "upper_half": [-7.88, -5.46]}}}, "rise_of_the_vacuum_level_over_the_held_atoms'_potential": {"r²SCAN+rVV10": 0.78, "RPBE": 0.78, "rev-vdW-DF2": 0.64, "HSE06": 0.81}}, "other_structures": {"others_that_r²SCAN+rVV10_relaxed_to_within_0.01_to_0.2_eV_a_cell": 2, "some_with_other_sites_or_bonds (which needn't be the next lowest)": [{"r²SCAN+rVV10_energy_above_this_one_eV_a_cell": 0.15, "added_atoms": "3 Br bonded to 1 Ti; 3 Br bonded to 2 Ti. Broken bonds of the surface's own: 0."}]}, "structure": {"about": "Relaxed in r²SCAN+rVV10, in Cartesian Å, and without its 84 deepest atoms.", "cell": [[10.972, 0.0, 0.0], [3.312, 10.46, 0.0], [0.0, 0.0, 30.0]], "added": ["Br 2.47 1.70 13.43", "Br 9.76 7.13 13.40", "Br 7.02 4.91 13.40", "Br 5.27 8.02 12.87", "Br 6.69 0.88 12.86", "Br 2.79 6.01 12.85"], "others": ["O 11.43 4.31 12.02", "O 9.07 2.61 12.02", "O 7.68 9.59 11.99", "Ti 2.40 1.72 11.06", "Ti 9.57 6.97 11.05", "Ti 7.17 5.16 11.04", "Ti 10.25 3.45 10.95", "O 7.60 7.08 10.91", "O 9.09 0.10 10.89", "O 11.43 1.81 10.89", "O 2.89 8.56 10.89", "Ti 6.57 8.73 10.88", "O 5.19 5.35 10.88", "O 9.09 5.09 10.88", "Ti 12.51 5.10 10.85", "O 2.86 3.61 10.84", "O 4.36 1.61 10.83", "Ti 8.01 1.78 10.82", "O 10.04 8.88 10.82", "O 5.27 10.29 10.81", "Ti 8.78 10.41 10.81", "O 11.51 6.82 10.81", "O 6.68 3.29 10.78", "Ti 4.05 6.93 10.72", "Ti 3.37 10.42 10.58", "Ti 4.77 3.47 10.55", "Ti 11.93 8.70 10.54", "O 5.23 7.81 9.60", "O 2.88 6.10 9.59", "O 6.73 0.85 9.55", "O 7.65 9.58 9.50", "O 9.09 2.57 9.49", "O 11.45 4.31 9.49", "O 9.55 6.98 8.85", "O 7.13 5.20 8.84", "O 2.40 1.75 8.81", "O 3.32 10.44 8.79", "O 4.77 3.49 8.78", "O 11.95 8.73 8.78"]}, "beyond_DFT": {"method": "The RPA is exact exchange and the random-phase approximation's correlation on PBEsol's orbitals, in our DFT code, as single points without spin on the r²SCAN+rVV10 structures, and rSE adds renormalised single excitations. The slabs have one shifted k-point, or 2×2 where that needed a large correction, and 10 Å or more of vacuum, and the response a cutoff of 200 eV, with our DFT code's own corrections for the mesh and that cutoff. A 2×2 mesh moved three such energies by at most 2%, and six with large corrections by 1 to 22% (about 0.02 eV at most). 400 eV moved three on Si(100) by about 1%. These values haven't been checked against measurements.", "k_mesh": "1×1", "reaction": "O(surface) + 2 HBr(g) → 2 Br(surface) + H₂O(g)", "mean_from_the_starting_surface_eV": {"RPA": -0.93, "RPA+rSE": -1.33}, "doubts": ["rSE may overbind on a metal with an empty d shell: against 13 measured adsorptions on TiO₂ it did so by a mean 29% (0.23 eV), where the plain RPA erred by 8%."]}, "run_times": ["r²SCAN+rVV10 relaxation of the starting surface in our DFT code, with other functionals' single points (126 atoms): 2,396 s on 16 vCPUs (Intel Xeon).", "r²SCAN+rVV10 relaxations of a gas in our DFT code, with other functionals' single points, 5 runs (2 to 5 atoms): 143 to 800 s each on 8 vCPUs (AMD EPYC).", "relaxations with the treatment undone, on the learned potential PET-MAD-S (1.6): 168 s on 16 vCPUs (Intel Xeon).", "HSE06 single points in our DFT code, from r²SCAN+rVV10's states, 2 runs (124 to 126 atoms): 1,237 to 2,627 s each on 32 vCPUs (AMD EPYC 9755, Intel Xeon).", "basin hopping on the learned potentials PET-MAD-XS and PET-MAD-S (1.6), 2 runs (129 atoms): 1,651 to 1,712 s each on 16 vCPUs (AMD EPYC, Intel Xeon).", "random changes to structures, with no calculation, 2 runs: 11 to 14 s each on 4 vCPUs (AMD EPYC).", "relaxations with a learned potential, and not DFT, 5 runs (129 atoms): 2 to 39 s each on one shared H100.", "r²SCAN+rVV10 relaxations of a coverage's candidates in our DFT code, with other functionals' single points (129 atoms): 4,966 s on 16 vCPUs (Intel Xeon 6975P-C).", "r²SCAN+rVV10 relaxations of the surfaces that products leave behind, in our DFT code, with other functionals' single points (124 atoms): 1,107 s on 16 vCPUs (Intel Xeon).", "the RPA on PBEsol's orbitals, in our DFT code, 3 runs (3 to 129 atoms): 14 to 50 s each on one H100.", "the RPA on PBEsol's orbitals, in our DFT code (2 atoms): 13 s on one H200."]}